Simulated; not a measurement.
{"formula": "MnIr", "space_group": "P4/mmm", "property": "thermal expansion", "method": {"name": "the quasi-harmonic approximation to first order (Grüneisen's relation), by finite displacements in r²SCAN", "program": "The DFT code for the forces and stresses, with our own scripts for the phonons and their sums", "known_error": "In our test of r²SCAN on 24 metals, mostly elements, the mean coefficient near 300 K was typically 10% from the measured one, and nine in ten were within 27%, while along an axis r²SCAN and PBEsol differed by up to 7 × 10⁻⁶/K in seven metals, and by 17 in a layered one."}, "notes": ["The phonons are frozen waves at 12 special wavevectors, in supercells of up to 32 atoms, with the crystal pulled and pushed by up to 0.8%.", "The modes and the stiffness are kept as at 0 K, so above 300 K a real crystal's coefficient usually rises further than these do.", "The full quasi-harmonic approximation, which lets the crystal soften as it swells, is no surer than the first order. Here it takes each frequency as a straight line in the strain, which raised its value by 1 to 8% in our test on seven cubic crystals.", "In a metal the axes are much less sure than their mean.", "Left out are defects, melting and other changes of phase, and any anharmonicity beyond the modes' shift with strain.", "The spins are held in their order of 0 K at every temperature, so the change of volume as that order is lost, as in Invar, is left out too, as is their heat capacity.", "Heat's excitation of an ion's low-lying d or f levels isn't calculated, so where such levels are unequally filled the axes can be far off.", "In our test of r²SCAN on magnetic metals, the mean coefficient was 1% too high for Fe, 18% too high for Co, 19% too low for Ni (against values from memory), and 2.4 times the measured one for Cr, which is near its Néel point.", "The electrons are smeared by 0.25 eV, which weakens any anomaly that comes from the Fermi surface.", "A mean coefficient is over the directions, and at one temperature unless a range is named. The bulk moduli are Reuss's bound. Those at 0 and 300 K are the static lattice's at those temperatures' volumes, so they have only the softening that comes from swelling. The modes are grouped by frequency, and their Grüneisen parameters are weighted by heat capacity. Those, the thermal pressures and any compliances are at the volume of 0 K with zero-point motion, and the mean coefficient is the thermal pressure over three times the modulus there.", "The values leave out spin–orbit coupling.", "The remaining notes are on the crystal's structure and ground state.", "r²SCAN can give a metal moments that are too large, or that the real one lacks, and can choose the wrong order.", "r²SCAN's large moments on Mn made several metals' volumes over 5% too large in our tests."], "values": {"mean_linear_expansion_at_300_K_1e-6_per_K": 9.1, "expansion_by_axis_at_300_K_1e-6_per_K": {"a": 9.4, "b": 9.4, "c": 8.4}, "thermal_pressure_by_axis_at_300_K_MPa_per_K": {"a": 6.0, "b": 6.0, "c": 5.8}, "compliances_at_0_K_per_TPa": {"S11 + S12": 3.05, "S13": -1.55, "S33": 4.7}, "mean_linear_expansion_by_temperature_1e-6_per_K": {"100 K": 5.8, "200 K": 8.4, "300 K": 9.1, "400 K": 9.4, "500 K": 9.6, "700 K": 9.9, "1000 K": 10.2, "1300 K": 10.4}, "mean_linear_expansion_from_300_to_1000_K_1e-6_per_K": 9.8, "fully_quasi_harmonic_expansion_at_300_K_1e-6_per_K": 9.6, "electrons_part_of_expansion_1e-6_per_K": 0.2, "mean_gruneisen_parameter_at_300_K": 2.05, "mean_frequency_by_half_of_the_modes_cm-1": {"lower": 122, "upper": 234}, "gruneisen_parameter_by_half_of_the_modes": {"lower": 2.1, "upper": 1.9}, "part_of_mean_expansion_by_half_of_the_modes_1e-6_per_K": {"lower": 4.8, "upper": 4.0}, "thermal_pressure_at_300_K_MPa_per_K": 5.9, "zero_point_swelling_percent_of_volume": 0.36, "volume_at_300_K_Å3_per_atom": 13.68, "density_at_300_K_g_per_cm3": 15.0, "static_bulk_modulus_GPa": 221, "bulk_modulus_at_0_K_GPa": 217, "bulk_modulus_at_300_K_GPa": 211, "heat_capacity_at_constant_pressure_at_300_K_J_per_K_mol_atoms": 24.1, "specific_heat_at_300_K_J_per_g_K": 0.195, "electrons_part_of_heat_capacity_J_per_K_mol_atoms": 0.4}, "measured": ["Measured: volume 13.53 Å³/atom (diffraction)."], "structure": {"cell": {"a": 2.739, "c": 3.613}, "sites": [["Mn", "1a", 0, 0, 0], ["Ir", "1d", 0.5, 0.5, 0.5]], "relaxed_in": "r²SCAN", "starting_structure": "a measured one from the Crystallography Open Database"}, "ground_state": {"method": "r²SCAN", "program": "dft", "energy_above_hull_meV_per_atom": 0, "magnetic_order": "antiferromagnetic"}, "notes_on_the_results": {"notes": ["As a check, a set that samples the zone more coarsely (9 special wavevectors, in supercells of up to 16 atoms) gives a mean coefficient of 9.1 × 10⁻⁶/K and a mean Grüneisen parameter of 2.04. Along an axis the two sets' coefficients differ by up to 0.2 × 10⁻⁶/K. Both sets were chosen by the learned potential PET-OMat, which gives 12.4 × 10⁻⁶/K for the mean coefficient, on a structure that the potential relaxed and DFT didn't.", "In the coarser set of wavevectors, the Grüneisen parameters of the groups of modes differ by up to 0.01, and their mean frequencies by up to 1%.", "No mode at these wavevectors has a negative Grüneisen parameter.", "In DFT the crystal passes our test of stability at the wavevectors that give these numbers, near the volume that zero-point motion gives it. It is stable throughout the zone in the learned potential PET-OMat, on a structure that the potential relaxed and DFT didn't.", "A separate calculation of its harmonic spectrum, by frozen waves, found no imaginary mode at its own wavevectors."]}, "run_times": {"this_property": ["The learned potential PET-OMat, relaxation, and quasi-harmonic phonons in supercells (2-atom unit cell): 27 s on 4 vCPUs (Intel Xeon).", "r²SCAN single point, 10 runs (4 atoms, 4,056 k-points, spin-polarised): 17 to 37 s each on 4 vCPUs (AMD EPYC), summing to 4.4 min.", "r²SCAN single point, 176 runs (spin-polarised): from 42 s (16 atoms, 140 k-points) to 9.3 min (32 atoms, 80 k-points) on 16 vCPUs, summing to 7.7 h.", "Together these used 123 vCPU-hours."]}}